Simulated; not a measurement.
{"formula": "In2TeSe4", "space_group": "I4/m", "property": "Seebeck coefficient against doping and temperature", "of": {"carriers": "electrons"}, "method": {"name": "Boltzmann equation at a constant relaxation time, on r²SCAN's bands with spin–orbit coupling and without rVV10", "program": "The DFT code and BoltzTraP2 26.3.1"}, "notes": ["BoltzTraP2 interpolated the bands from 500 k-points that symmetry leaves distinct, and misses further points near the edges by about 1 meV.", "Each mass is that of one parabolic band with as many electrons and the same conductivity or Seebeck coefficient.", "The values without an axis are for grains of all orientations side by side.", "While one sign of carrier conducts, the coefficient depends on how the relaxation time changes with energy, and not on its length. The second set of values has scattering in proportion to the density of states, which in doped crystals missed measurements by more, nearly always falling short, and sometimes had the wrong sign.", "Doping only moves the Fermi level in the static crystal's bands, which is crude at 10²¹ per cm³. Phonon drag and polarons are left out, and whether the crystal can be so doped or so heated isn't calculated.", "The remaining notes are on the crystal's structure and ground state.", "The gap in r²SCAN+rVV10 is typically 20 to 30% too narrow, by our tests."], "caution": "Some of these results are doubtful; see the notes after them.", "values": {"net_doping_per_cm3": [1e+18, 1e+19, 1e+20, 1e+21], "seebeck_coefficient_microvolt_per_K": {"300 K": [-429, -237, -85, -45], "600 K": [-526, -330, -154, -77], "900 K": [-597, -400, -217, -103]}, "seebeck_coefficient_with_scattering_by_density_of_states_microvolt_per_K": {"300 K": [-372, -185, -43, 36], "600 K": [-462, -266, -92, 29], "900 K": [-518, -321, -134, 9]}, "seebeck_coefficient_by_axis_microvolt_per_K": {"a": {"300 K": [-428, -236, -82, -41], "600 K": [-522, -326, -150, -75], "900 K": [-592, -395, -211, -103]}, "c": {"300 K": [-431, -239, -89, -51], "600 K": [-534, -338, -163, -80], "900 K": [-606, -410, -226, -102]}}, "conductivity_over_relaxation_time_1e18_per_ohm_m_s": {"300 K": [0.11, 1.1, 9.9, 57], "600 K": [0.099, 0.98, 8.9, 54], "900 K": [0.083, 0.82, 7.6, 48]}, "conductivity_over_relaxation_time_by_axis_1e18_per_ohm_m_s": {"a": {"300 K": [0.12, 1.1, 9.9, 51], "600 K": [0.1, 0.98, 8.8, 49], "900 K": [0.082, 0.81, 7.4, 45]}, "c": {"300 K": [0.11, 1.1, 9.7, 70], "600 K": [0.097, 0.97, 9.1, 64], "900 K": [0.085, 0.85, 8.0, 56]}}, "undoped_seebeck_coefficient_microvolt_per_K": {"900 K": -732}, "undoped_seebeck_coefficient_with_scattering_by_density_of_states_microvolt_per_K": {"900 K": -891}, "undoped_seebeck_coefficient_by_axis_microvolt_per_K": {"a": {"900 K": -674}, "c": {"900 K": -851}}, "undoped_conductivity_over_relaxation_time_1e18_per_ohm_m_s": {"900 K": 0.0011}, "undoped_conductivity_over_relaxation_time_by_axis_1e18_per_ohm_m_s": {"a": {"900 K": 0.0011}, "c": {"900 K": 0.0011}}, "undoped_carriers_of_each_sign_per_cm3": {"900 K": 1.2e+16}, "fermi_level_above_the_conduction_band_bottom_eV": {"300 K": [-0.06, 0.0, 0.11, 0.38], "600 K": [-0.19, -0.06, 0.09, 0.35], "900 K": [-0.34, -0.16, 0.04, 0.32]}, "conductivity_mass_in_electron_masses": {"300 K": [0.25, 0.25, 0.29, 0.49], "600 K": [0.29, 0.29, 0.32, 0.52], "900 K": [0.34, 0.34, 0.37, 0.58]}, "seebeck_mass_in_electron_masses": {"300 K": [0.6, 0.61, 0.64, 1.5], "600 K": [0.64, 0.65, 0.68, 1.3], "900 K": [0.74, 0.75, 0.8, 1.2]}, "highest_power_factor_over_relaxation_time_1e10_W_per_m_K2_s": {"300 K": 12, "600 K": 32, "900 K": 51}, "doping_at_that_power_factor_per_cm3": {"300 K": 1e+21, "600 K": 1e+21, "900 K": 1e+21}, "seebeck_coefficient_at_that_power_factor_microvolt_per_K": {"300 K": -45, "600 K": -77, "900 K": -103}, "with_a_coefficient_of_at_least_100_microvolt_per_K": {"highest_power_factor_over_relaxation_time_1e10_W_per_m_K2_s": {"300 K": 7.8, "600 K": 22}, "doping_at_that_power_factor_per_cm3": {"300 K": 4e+19, "600 K": 2e+20}, "seebeck_coefficient_at_that_power_factor_microvolt_per_K": {"300 K": -133, "600 K": -125}}, "gap_of_these_bands_eV": 1.65}, "structure": {"cell": {"a": 7.566, "c": 6.965}, "sites": [["In", "4d", 0, 0.5, 0.25], ["Te", "2a", 0, 0, 0], ["Se", "8h", 0.1891, 0.3236, 0]], "relaxed_in": "r²SCAN+rVV10", "starting_structure": "a calculated one from the Alexandria database"}, "ground_state": {"method": "r²SCAN+rVV10", "program": "dft", "energy_above_hull_meV_per_atom": 0, "magnetic_order": "none"}, "notes_on_the_results": {"notes": ["The bands have a gap of 1.65 eV, against a gap of 1.64 eV without spin–orbit coupling.", "Within 0.3 eV of their bottom, the conduction bands have minima at a point near k = (0.25, 0.14, 0) (4 valleys). Here k is in the reciprocal axes of the conventional cell. Valleys with a barrier of under 15 meV between them count as one.", "The undoped values hang on the gap, and the coefficient above all on the assumption that electrons and holes have the same relaxation time. At 900 K they hold only for a perfect crystal, since a real one's defects can outnumber so few carriers. At 900 K the coefficient can be tens of μV/K off, since the sums count no state over 18 kT from the Fermi level. At 300 and 600 K the gap is too wide for the sums to give them.", "The highest power factor is sought among the dopings of 10¹⁷ to 10²¹ per cm³ that give the coefficient the carriers' own sign, and leave the Fermi level within 0.5 eV of the gap. At 300, 600 and 900 K it is still rising at one of those limits. At 300 and 600 K its coefficient is under 100 μV/K in size, so the carriers' own conduction of heat would leave a poor thermoelectric."], "on_the_method": {"known_error": "In our only tests with gaps over 1 eV in r²SCAN, on three oxides and TiCoSb, whose gaps reach 2.2 eV, it fell short of all 14 measured coefficients, typically by a third."}}, "run_times": {"this_property": ["r²SCAN single point, 2 runs (7 atoms): 5 s (45 k-points) and 33 s (192 k-points) on 4 vCPUs (Intel Xeon Platinum 8488C).", "r²SCAN single point with band energies, 4 runs (7 atoms, 45 k-points): from 5 s (bands at 43 k-points) to 15 s (bands at 57 k-points) on 4 vCPUs, summing to 40 s.", "r²SCAN+SOC single point with band energies, 4 runs (7 atoms, 45 k-points): from 9 s (bands at 27 k-points) to 35 s (bands at 260 k-points) on 16 vCPUs (AMD EPYC), summing to 75 s.", "BoltzTraP2, band interpolation and Boltzmann transport (7 atoms, 8 bands, 500 irreducible k-points): 14 s on 4 vCPUs (AMD EPYC).", "BoltzTraP2, band interpolation and search for valleys (7 atoms, 8 bands, 500 irreducible k-points): 12 s on 4 vCPUs (AMD EPYC).", "Together these used 27 vCPU-minutes."]}}